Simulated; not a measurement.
{"formula": "LaTa2O5N", "space_group": "Pc", "property": "band gap", "method": {"name": "HSE06, without phonons or spin–orbit coupling, but for the values that name the coupling", "program": "dft", "known_error": "In our tests on 25 oxides of early transition metals to which it gave 2 to 4 eV, HSE06 missed the measured gap, mostly an edge of absorption, by 0.4 eV on average, and was usually too wide."}, "notes": ["HSE06's band edges were sought on its k-mesh, at points where the ground state's bands lie at or near their edges, and where its own levels pointed to a narrower gap. So a place that symmetry doesn't fix is usually taken from those bands, and is only rough.", "The change that spin–orbit coupling makes to the gap is from HSE06 made self-consistent with it.", "Coordinates of k are in the reciprocal axes of the conventional cell."], "caution": "The crystal's structure or ground state is in some doubt; see the notes after the results.", "values": {"band_gap_eV": 3.54, "gap_type": "indirect", "valence_top_at": "zone-boundary point k = (0.5, 0, 0)", "conduction_bottom_at": "Γ", "least_direct_gap_eV": 3.74, "least_direct_gap_at": "near k = (0, 0.11, 0)", "band_gap_with_spin_orbit_eV": 3.52, "least_direct_gap_with_spin_orbit_eV": 3.71}, "structure": {"cell": {"a": 7.67, "b": 5.508, "c": 11.176, "beta": 90.03}, "sites": [["La", "2a", 0, 0.2054, 0], ["La", "2a", 0.488, 0.2918, 0.9261], ["Ta", "2a", 0.2442, 0.2084, 0.3212], ["Ta", "2a", 0.252, 0.2873, 0.6177], ["Ta", "2a", 0.7391, 0.2202, 0.3231], ["Ta", "2a", 0.7424, 0.2888, 0.6105], ["O", "2a", 0.1852, 0.3794, 0.1754], ["O", "2a", 0.2077, 0.4802, 0.4428], ["O", "2a", 0.2784, 0.0275, 0.4957], ["O", "2a", 0.4975, 0.3989, 0.5911], ["O", "2a", 0.6954, 0.1201, 0.7557], ["O", "2a", 0.71, 0.0271, 0.4926], ["O", "2a", 0.781, 0.4801, 0.4435], ["O", "2a", 0.8031, 0.3833, 0.176], ["O", "2a", 0.9926, 0.1049, 0.3475], ["O", "2a", 0.9917, 0.2085, 0.6102], ["N", "2a", 0.2946, 0.1234, 0.7608], ["N", "2a", 0.4962, 0.2974, 0.3213]], "relaxed_in": "r²SCAN", "starting_structure": "a calculated one from the Alexandria database"}, "ground_state": {"method": "r²SCAN", "program": "dft", "energy_above_hull_meV_per_atom": 31, "band_gap_eV": 2.73, "band_gap_with_spin_orbit_eV": 2.71, "magnetic_order": "none"}, "notes_on_the_results": {"notes": ["The remaining notes are on the crystal's structure and ground state.", "Another structure of this formula, one from the Materials Project in space group P2_1, lies 5 meV per atom below the crystal."]}, "run_times": {"this_property": ["HSE06 single point with band energies, 2 runs (36 atoms): 21 s (12 k-points, bands at 1 k-point) and 82 s (24 k-points, bands at 5 k-points) on 16 vCPUs.", "HSE06+SOC single point with band energies (36 atoms, 12 k-points, bands at 1 k-point): 4.0 min on 32 vCPUs (Intel Xeon).", "Together these used 2.6 vCPU-hours."]}}